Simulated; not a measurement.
{"formula": "Cd4TeS3", "space_group": "R3m", "property": "band gap under pressure", "method": {"name": "r²SCAN+rVV10, from cells of slightly less and more volume with the shape and atoms relaxed, at 0 K", "program": "dft", "known_error": "In our tests of r²SCAN on nine mostly stiff crystals without moments, the gap's dE/d ln V was on average 1.0 eV from the measured one and its dE/dP 7 meV per GPa, though a soft crystal's error per GPa can be many times that."}, "notes": ["The remaining notes are on the crystal's structure and ground state.", "With spin–orbit coupling a gap in r²SCAN+rVV10 is usually too narrow, so it needn't be nearer the real one than the gap without."], "caution": "Some of these results are doubtful; see the notes after them.", "structure": {"cell": {"a": 4.249, "c": 41.767}, "sites": [["Cd", "3a", 0, 0, 0], ["Cd", "3a", 0, 0, 0.2364], ["Cd", "3a", 0, 0, 0.4906], ["Cd", "3a", 0, 0, 0.745], ["Te", "3a", 0, 0, 0.3038], ["S", "3a", 0, 0, 0.0603], ["S", "3a", 0, 0, 0.5514], ["S", "3a", 0, 0, 0.8058]], "relaxed_in": "r²SCAN+rVV10", "starting_structure": "a calculated one from the Alexandria database"}, "values": {"gap_slope_with_pressure_meV_per_GPa": 13.3, "gap_slope_with_log_volume_eV": -0.74, "least_direct_gap_slope_with_log_volume_eV": -0.74, "hydrostatic_bulk_modulus_GPa": 55.9}, "ground_state": {"method": "r²SCAN+rVV10", "program": "dft", "energy_above_hull_meV_per_atom": 39, "band_gap_eV": 0.21, "band_gap_with_spin_orbit_eV": 0.0, "magnetic_order": "none"}, "notes_on_the_results": {"notes": ["With 1% less and more volume (steps of 0.01 in ln V), and the shape and atoms relaxed, the pressure changes by +0.57 and −0.55 GPa, which is a bulk modulus of 55.9 GPa. Each 1% of volume changes a by 0.34% and c by 0.32%.", "The r²SCAN+rVV10 gap changes by +7 meV when squeezed and by −7 meV when stretched, so dE/d ln V is −0.74 eV and dE/dP is 13.3 meV per GPa.", "The gap stays direct, so the least direct gap has nearly the same slope.", "A slope of under 1 eV in the volume is within the method's error, so even its sign is unsure.", "Spin–orbit coupling closes the gap in r²SCAN+rVV10, so these values, which leave it out, may be far off.", "The remaining notes are on the crystal's structure and ground state.", "In r²SCAN+rVV10, a gap as narrow as this crystal's is often half the real one, or less."]}, "run_times": {"this_property": ["r²SCAN+rVV10 relaxation in a fixed cell, 5 runs (8 atoms, 196 k-points): from 8 s (2 steps) to 26 s (4 steps) on 16 vCPUs (AMD EPYC), summing to 63 s.", "r²SCAN+rVV10 single point with band energies, 3 runs (8 atoms, 121 k-points, bands at 88 k-points): 9 to 10 s each on 16 vCPUs (AMD EPYC), summing to 28 s.", "Together these used 24 vCPU-minutes."]}}